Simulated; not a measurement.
{"formula": "La4Cu3MoO12", "space_group": "P2_1/m", "property": "effective masses", "method": {"name": "r²SCAN without spin–orbit coupling or phonons, as the bare bands' conductivity masses, averaged over each edge's carriers at 300 K", "program": "The DFT code and BoltzTraP2 26.3.1"}, "notes": ["A carrier's mass is the harmonic mean over directions.", "The distance to the next band is the least at one k-point, among the states within 0.1 eV of the edge.", "The moments are held in their order, which a real crystal may have lost at 300 K. Another order, even of nearly the same energy, can halve or double a heavy mass.", "Values are capped at 50 mₑ. A heavier mass is only rough, and the interpolation's noise can make it far too light.", "Coordinates of k are in the reciprocal axes of the conventional cell.", "The remaining notes are on the crystal's structure and ground state.", "r²SCAN can choose the wrong magnetic order, or give one to a crystal that really has none."], "caution": "Some of these results are doubtful; see the notes after them.", "values": {"electron_mass_mₑ": 5.4, "electron_masses_by_direction_mₑ": {"along c": 2.8, "along a": 5.2, "along b": "over 50"}, "electron_density_of_states_mass_mₑ": 4.9, "effective_density_of_conduction_states_at_300_K_per_cm3": 2.8e+20, "conduction_bottom_at": "zone-boundary point k = (0.5, 0, 0)", "distance_to_the_next_conduction_band_of_its_spin_eV": 0.16, "hole_mass_mₑ": 11, "hole_masses_by_direction_mₑ": {"along b": 6.6, "along c": 8.9, "along a": "over 50"}, "hole_density_of_states_mass_mₑ": 6.8, "effective_density_of_valence_states_at_300_K_per_cm3": 4.4e+20, "valence_top_at": "zone-boundary point k = (0.5, 0.5, 0)", "distance_to_the_next_valence_band_of_its_spin_eV": 0.06}, "structure": {"cell": {"a": 6.903, "b": 10.875, "c": 7.953, "beta": 90.03}, "sites": [["La", "4f", 0.2384, -0.0007, 0.1303], ["La", "4f", 0.2498, 0.0033, 0.6202], ["Cu", "2e", 0.4598, 0.25, 0.3668], ["Cu", "2e", 0.8905, 0.25, 0.1622], ["Cu", "2e", 0.8894, 0.25, 0.5863], ["Mo", "2e", 0.4185, 0.25, 0.8786], ["O", "2e", 0.2869, 0.25, 0.0766], ["O", "2e", 0.2868, 0.25, 0.6808], ["O", "2e", 0.6826, 0.25, 0.8762], ["O", "2e", 0.7423, 0.25, 0.3741], ["O", "4f", 0.0825, 0.5839, 0.8716], ["O", "4f", 0.0845, 0.5851, 0.3786], ["O", "4f", 0.4155, 0.0847, 0.3729], ["O", "4f", 0.4182, 0.0752, 0.8778]], "relaxed_in": "r²SCAN", "starting_structure": "a calculated one from the Materials Project"}, "ground_state": {"method": "r²SCAN", "program": "dft", "energy_above_hull_meV_per_atom": 21, "magnetic_order": "antiferromagnetic", "kind_of_order_is_decided_in_this_method": false}, "notes_on_the_results": {"notes": ["The conduction band comes within 0.02 eV of its bottom at the zone-boundary point k = (0.5, 0.5, 0) too.", "Electrons, whose edge lies at the zone-boundary point k = (0.5, 0, 0): 2.77 mₑ along c, 5.20 along a and 300 along b, with a harmonic mean of 5.38. Their band comes within 0.02 eV of that edge at the zone-boundary point k = (0.5, 0.5, 0), where the gap counts as direct. Their density-of-states mass, with all bands and valleys, is 4.94 mₑ. At the edge's own wavevector, the next band of its spin lies 0.28 eV higher. Among the states within 0.1 eV of the edge, that vertical distance falls to about 0.16 eV.", "Holes, whose edge lies at the zone-boundary point k = (0.5, 0.5, 0): 6.61 mₑ along b, 8.91 along c and 59 along a, with a harmonic mean of 10.7. Their density-of-states mass, with all bands and valleys, is 6.75 mₑ. At the edge's own wavevector, the next band of its spin lies 0.29 eV lower. Among the states within 0.1 eV of the edge, that vertical distance falls to about 0.06 eV.", "The gap of these bands, 0.94 eV, is well under HSE06's, 3.00, but HSE06 can overstate the gaps of such compounds, so either may be the nearer.", "The remaining notes are on the crystal's structure and ground state.", "The magnetic order is undecided, since the lowest states are too close to rank with confidence.", "A non-collinear magnetic order, of which none was calculated, is likely to be lower.", "Without a U, the gap in r²SCAN of a compound with moments on an open d shell can be several times too narrow."], "on_the_method": {"known_error": "We have no test on magnets or on bands as narrow as its electrons' and holes', whose masses depend strongly on the functional, and whose real carriers often hop as small polarons."}}, "run_times": {"this_property": ["r²SCAN single point with band energies, 7 runs (40 atoms, 72 k-points, spin-polarised): from 89 s (bands at 36 k-points) to 5.4 min (bands at 160 k-points) on 16 vCPUs, summing to 25 min.", "BoltzTraP2, band interpolation and Boltzmann transport (40 atoms, 22 bands, 235 irreducible k-points): 5 s on 4 vCPUs (AMD EPYC).", "Together these used 6.7 vCPU-hours."]}}